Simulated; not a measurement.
{"formula": "Sr5Au5Zn2", "space_group": "C2/m", "property": "plasma frequency and Fermi velocity", "method": {"name": "r²SCAN", "program": "The DFT code and BoltzTraP2 26.3.1", "known_error": "In our tests on 28 metals, its plasma frequencies missed the measured ones by 13% in the median and were mostly too high, most of all in the magnets Fe and FeSn, at 1.7 and 2.6 times the measured."}, "notes": ["BoltzTraP2 interpolated the bands from 3727 irreducible k-points. The sums over the Fermi surface are at 300 K, without spin–orbit coupling. The plasma frequency is Drude's, unscreened. All electrons are taken to have one mean free path λ, which isn't calculated. Correlations that make electrons heavier are left out."], "structure": {"cell": {"a": 16.13, "b": 4.368, "c": 12.268, "beta": 130.63}, "sites": [["Sr", "2a", 0, 0, 0], ["Sr", "4i", 0.1026, 0, 0.4185], ["Sr", "4i", 0.1991, 0, 0.8252], ["Au", "2d", 0, 0.5, 0.5], ["Au", "4i", 0.2585, 0, 0.328], ["Au", "4i", 0.4427, 0, 0.1487], ["Zn", "4i", 0.3527, 0, 0.7373]], "relaxed_in": "r²SCAN", "starting_structure": "a calculated one from the Alexandria database"}, "values": {"plasma_frequency_eV": 3.46, "rms_fermi_velocity_1e5_m_per_s": 5.01, "resistivity_times_mean_free_path_1e-16_ohm_m2": 22.9, "lowest_plasma_frequency_eV": 3.31, "highest_plasma_frequency_eV": 3.67, "resistivity_times_mean_free_path_along_best_axis_1e-16_ohm_m2": 19.8, "resistivity_times_mean_free_path_along_worst_axis_1e-16_ohm_m2": 26.3}, "ground_state": {"method": "r²SCAN", "program": "dft", "energy_above_hull_meV_per_atom": 54, "magnetic_order": "none"}, "notes_on_the_results": {"notes": ["The plasma frequency is 3.67 eV at 16° from a, 3.38 along b and 3.31 at 16° from the normal to the ab plane, with a root mean square of 3.46. On their own k-mesh, these sums have 0.50 states per eV and atom at the Fermi level.", "The resistivity times λ is 19.8 × 10⁻¹⁶ Ω m² at 20° from the normal to the bc plane, 23.7 along b and 26.3 at 20° from c, with a harmonic mean of 22.9."]}, "run_times": {"this_property": ["r²SCAN single point with band energies, 13 runs (12 atoms, 160 k-points): from 11 s (bands at 180 k-points) to 79 s (bands at 932 k-points) on 16 vCPUs, summing to 8.8 min.", "BoltzTraP2, band interpolation and Boltzmann transport, 4 runs (12 atoms, 8 bands): from 4 s (69 irreducible k-points) to 10 s (1,271 irreducible k-points) on 4 vCPUs (AMD EPYC), summing to 25 s.", "BoltzTraP2, band interpolation and Boltzmann transport (12 atoms, 8 bands, 3,727 irreducible k-points): 33 s on 32 vCPUs (AMD EPYC).", "Together these used 2.7 vCPU-hours."]}}